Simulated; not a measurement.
{"material": "R-3m Bi₃Se₄(0001) on R-3m Bi(0001)", "family": "joints between two conductors", "design": {"substrate": "Bi", "film": "Bi3Se4", "fit": 1}, "method": "One abrupt interface between two stoichiometric slabs in vacuum, at 0 K, with the film strained to the substrate. Indices are on the axes of each space group's standard setting. Each crystal was relaxed beforehand in r²SCAN+rVV10 in VASP. The learned potential PET-MAD ranked its faces and endings, and with D3 chose the arrangement, and but for magnetic metals and some other magnets set the film's thinning and inner displacements and each slab's far face, which DFT holds as they are. r²SCAN+rVV10 in our DFT code (PAW, 480 eV, dipole correction) relaxed up to 6 Å on each side of the interface, and the same atoms of each slab alone, for up to three pairs of endings. The values are those of the pair with the highest work of separation less the cost of its two cuts, which is the potential's less what the bare slabs gain in DFT.", "check_against_measurements": {"summary": "The works were compared with published values for 30 pairs. The 6 pairs of solid elements, whose values rest on estimated surface energies, were 0.27 J/m² off (root mean square), but the 24 of a metal on a carbide, nitride or boride, mostly measured as liquid drops and then raised by 28% (the median by which the solid metals' calculated surface energies exceed their liquids' measured surface tensions), were 1.3 J/m² too high on average, and their differences hardly beat predicting none (1.15 against 1.26 J/m²). The work functions of 41 faces, nearly all of elements, were 0.31 eV off, and 0.11 eV too low on average. Works between other compounds, and the distance, are unchecked. About a fifth of the library was added after this comparison: most of its magnets, ordered alloys and semimetals, every crystal of over 24 atoms, and those with Pr, Nd or a noble gas.", "properties": {"work of separation": {"bar": "missed, with an error in a change of 1.18 J/m², against a bar of 0.45 and 1.44 for predicting no change", "least_change_taken_as_resolved": "1.45 J/m²"}, "contact potential": {"bar": "missed, with an error in a change of 0.41 eV, against a bar of 0.30 and 0.82 for predicting no change", "least_change_taken_as_resolved": "0.45 eV"}}}, "warnings": ["Nothing tests how far the two crystals would react in time, or whether this interface could be grown. Other faces, endings or oxygen contents can give very different values."], "caution": "Some of these results are doubtful; see the notes after them.", "substrate": {"formula": "Bi", "space_group": "R-3m", "lattice_lengths_A": [4.524, 4.524, 12.052], "face": "(0001)", "cells_in_the_ending": 1, "outer_planes_before_relaxing": "Bi, Bi at 1.6 Å", "bare_work_function_eV": 4.11}, "film": {"formula": "Bi3Se4", "space_group": "R-3m", "lattice_lengths_A": [4.327, 4.327, 37.874], "face": "(0001)", "cells_in_the_ending": 1, "outer_planes_before_relaxing": "Se, Bi at 1.4 Å", "on_the_relaxed_bare_face": "each element's outermost atom lies at a depth of 0.0 Å for Se and 1.3 Å for Bi", "note": "The lattice lengths are the unstrained crystal's, and the bare levels the strained film's.", "bare_work_function_eV": 5.1}, "fit": "1 cell of Bi₃Se₄(0001) on 1 of Bi(0001), with [11-20] along [1-210], in 17.7 Å² and 13 atoms; the film is strained by +4.5% and +4.5% in the plane and −8.1% along its normal", "values": {"work_of_separation_J_per_m2": 0.54, "shortest_distance_across_A": 3.46, "contact_potential_eV": 0.99}, "standard_errors": {}, "definitions": {"work_of_separation_J_per_m2": "The energy to part the interface into two relaxed slabs, with the film still strained.", "shortest_distance_across_A": "The shortest distance between an atom of the substrate and one of the film.", "contact_potential_eV": "The film's work function less the substrate's, on the bare faces that join."}, "search": ["the learned potential PET-MAD, with D3's dispersion, relaxed 32 placings, and has a work of separation of 0.50 J/m² for this one", "Bi ends, before relaxing and in one cell of its face, in Bi, Bi at 1.6 Å", "Bi₃Se₄ ends, before relaxing and in one cell of its face, in Se, Bi at 1.4 Å"], "other_endings": [], "bonding": "shortest distance across 3.46 Å (Se–Bi, the film's atom first); contacts within 1.17 times their covalent radii and 0.7 Å of both atoms' shortest: none", "structure": {"cell_A": [[4.524, 0.0, 0.0], [-2.262, 3.918, 0.0], [0.0, 0.0, 34.56]], "symbols": "Bi Bi Bi Bi Bi Bi Se Bi Se Bi Se Bi Se", "substrate_atoms": 6, "positions_from_the_learned_potential_A": [[-0.01, 2.62, 6.59], [4.52, 0.01, 8.19], [2.26, 1.3, 10.74], [-0.0, 2.61, 12.32], [2.25, 3.91, 14.84], [2.26, 1.3, 16.42], [-0.02, 2.61, 27.97], [2.25, 1.3, 26.71], [2.24, 3.92, 24.84], [-0.02, 2.61, 23.33], [2.24, 1.3, 21.82], [2.24, 3.91, 20.02], [-0.02, 2.61, 18.71]], "relaxed_positions_A": [[-0.01, 2.62, 6.59], [4.52, 0.01, 8.19], [2.26, 1.3, 10.74], [-0.02, 2.62, 12.35], [2.25, 3.92, 14.82], [2.24, 1.31, 16.43], [-0.07, 2.64, 27.99], [2.19, 1.33, 26.73], [2.19, 3.95, 24.86], [-0.07, 2.64, 23.35], [2.25, 1.3, 21.83], [2.17, 3.96, 20.03], [-0.01, 2.61, 18.72]], "largest_force_eV_per_A": 0.017}, "notes_on_the_results": {"warnings": ["Bi has few states at its Fermi level, which its faces, strain or doping can therefore move, and it's calculated without spin–orbit coupling."]}, "run_times": ["structure search with the learned potential PET-MAD and D3 (13 atoms): 86 s on 16 vCPUs (AMD EPYC).", "r²SCAN+rVV10 relaxation of a slab in our DFT code, 3 runs (6 to 13 atoms): 24 to 53 s each on 16 vCPUs (Intel Xeon).", "r²SCAN+rVV10 single point of a slab in our DFT code, 3 runs (6 to 13 atoms): 32 to 67 s each on 16 vCPUs (Intel Xeon)."]}